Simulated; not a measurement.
{"material": "amorphous Sb₅₃Te₄₇", "family": "infrared chalcogenide glasses", "design": {"base": "Sb", "second": "Te", "second_percent": 47, "third": null, "third_percent": 0, "fourth": null, "fourth_percent": 0}, "nominal_atomic_percent": {"Sb": 53.0, "Te": 47.0}, "method": "One cell of this glass, which learned potentials quenched from the melt and DFT then relaxed. One cell's values scatter about the glass's. The melts were cooled under a load, which was chosen to bring six trial glasses near their measured densities. So fast a quench leaves more disorder than a real glass has, and the composition may really crystallise or unmix. VASP then calculated the cells in r²SCAN+rVV10 at one k-point, without spin. A cell counts as relaxed if no force is over 0.15 eV/Å. A learned potential proposes how the ions follow a strain or a field, and directions in which it slides are pinned. That can leave one cell's modulus a fifth too high. The moduli are Voigt's averages, an upper bound. Neighbours are counted within 0.4 Å of the sum of their covalent radii but not across four-membered rings, and their means are over the atoms. The mean bond length averages each kind of bond's median. The formation energy is from the elements' crystals and molecules, whose runs had their own cutoff and k-meshes, with no correction. The electrons' responses are plain r²SCAN's. The spectrum is of independent electrons on a finer mesh, with the empty bands raised by HSE06's shift. Tauc's line is fitted where α is 100,000 to 400,000 per cm. The index is at 1550 nm, from that spectrum alone. The index leaves out the defects' absorption, below the Tauc gap or under 0.25 eV in r²SCAN. A nearly gapless cell's index can be a fifth from the others'.", "check_against_measurements": {"summary": "Against measurements on chalcogenide films and glasses, this method's mean error, and its root-mean-square error in a change, were: density 3% low and 4% (32 cases, and 1 with no value); Young's modulus 14% low and 20% (32 cases); index 7% high and 11% (18 cases); dielectric constant κ 4% high and 24% (8 cases, and 2 with no value); Tauc gap 22% low and 29% (27 cases). Over amorphous materials of all sorts, they were 1% high and 2% for 50 bond lengths, and 1% high and 13% for 53 coordination numbers. Between like materials the Tauc gap did no better than predicting no change. There were too few cases to judge dielectric constant κ. No formation energy or thermal conductivity was compared.", "properties": {"density": {"bar": "met", "least_change_taken_as_resolved": "10%"}, "Young's modulus": {"bar": "missed, with an error in a change of 20%, against a bar of 13% and 44% for predicting no change", "least_change_taken_as_resolved": "22%"}, "refractive index": {"bar": "missed, with an error in a change of 11%, against a bar of 3.5% and 22% for predicting no change", "least_change_taken_as_resolved": "13%"}, "mean bond length": {"bar": "missed, with an error in a change of 2.7% among films, against a bar of 2% and 22% for predicting no change", "least_change_taken_as_resolved": "4%"}, "mean coordination number": {"bar": "missed, with an error in a change of 13% (15% among films), against a bar of 10% and 69% for predicting no change", "least_change_taken_as_resolved": "17%"}}, "failed": {"Tauc gap, between like materials": "an error in a change of 29%, against a bar of 9% and 24% for predicting no change"}}, "atoms_in_the_cell": {"Sb": 54, "Te": 48}, "density_g_per_cm3": 5.888, "youngs_modulus_gpa": 21.987, "mean_coordination": 2.647, "mean_bond_length_angstrom": 2.887, "formation_energy_ev_per_atom": 0.03, "refractive_index": 5.335, "tauc_gap_ev": 0.578, "bulk_modulus_gpa": 17.936, "shear_modulus_gpa": 8.485, "hse06_gap_between_levels_at_gamma_ev": 0.737, "failures": ["It gave no response to a field. The electrons didn't reach self-consistency."], "structure_from_the_learned_potential": {"cubic_cell_side_angstrom": 14.966, "positions_angstrom": {"Sb": [[10.609, 12.585, 8.043], [2.945, 8.554, 10.72], [3.801, 12.899, 9.42], [8.727, 13.251, 2.48], [7.533, 3.425, 6.097], [6.496, 3.445, 13.976], [10.571, 14.795, 10.963], [0.375, 8.557, 1.157], [14.145, 6.407, 14.536], [13.103, 12.17, 3.815], [9.724, 4.699, 14.891], [2.124, 10.768, 12.446], [3.484, 4.756, 6.561], [0.494, 11.155, 6.992], [4.225, 9.535, 6.955], [0.386, 1.113, 14.841], [10.068, 7.137, 1.439], [9.393, 11.851, 5.567], [10.879, 9.119, 9.133], [7.902, 7.422, 13.873], [10.049, 0.45, 7.693], [5.466, 7.38, 4.026], [5.696, 5.911, 0.794], [10.549, 10.97, 12.791], [1.376, 13.752, 13.393], [14.645, 13.956, 2.079], [10.549, 1.178, 0.114], [8.609, 13.015, 12.035], [5.159, 7.347, 12.458], [12.761, 7.398, 10.663], [12.466, 10.391, 1.631], [5.2, 13.044, 0.145], [12.149, 0.539, 5.611], [10.848, 6.835, 5.502], [3.26, 5.953, 14.113], [11.157, 9.681, 4.759], [0.195, 3.921, 9.333], [5.093, 2.409, 7.23], [2.481, 2.682, 3.232], [1.414, 0.301, 6.703], [3.09, 0.877, 1.077], [3.71, 3.227, 13.299], [8.105, 11.948, 9.372], [4.739, 3.364, 10.55], [10.994, 4.505, 8.547], [2.018, 6.742, 2.733], [14.36, 9.846, 12.852], [6.329, 8.999, 0.687], [12.556, 2.877, 12.132], [13.697, 4.219, 3.437], [6.395, 1.841, 1.422], [0.323, 14.875, 10.957], [7.546, 9.369, 3.69], [6.373, 13.696, 5.909]], "Te": [[0.734, 3.074, 6.655], [8.364, 3.192, 8.762], [2.489, 13.36, 2.32], [5.142, 10.088, 9.738], [9.46, 2.237, 11.953], [1.029, 4.242, 1.295], [12.642, 6.821, 2.735], [3.288, 12.354, 6.601], [0.255, 6.236, 4.888], [0.356, 10.491, 4.181], [8.764, 9.119, 11.551], [6.652, 14.361, 8.724], [0.661, 6.516, 12.105], [9.001, 2.921, 2.091], [10.842, 5.456, 11.283], [2.636, 0.763, 9.42], [7.807, 14.404, 14.925], [6.645, 1.185, 11.969], [1.639, 8.584, 7.8], [1.031, 12.092, 9.928], [6.028, 10.924, 13.522], [12.6, 0.023, 13.027], [4.45, 0.771, 5.009], [11.489, 14.747, 2.338], [11.813, 7.927, 13.857], [2.878, 5.364, 9.266], [5.717, 6.699, 6.818], [13.731, 6.142, 8.229], [12.702, 2.133, 9.345], [5.174, 4.069, 2.977], [9.314, 7.003, 7.92], [3.364, 9.226, 3.988], [7.46, 10.058, 6.559], [8.432, 0.714, 5.254], [12.329, 3.449, 0.336], [0.644, 2.662, 12.401], [6.561, 5.51, 10.847], [6.095, 11.86, 3.01], [9.665, 10.926, 1.164], [2.803, 9.404, 0.022], [12.751, 11.236, 10.85], [13.899, 14.097, 7.484], [11.622, 3.401, 5.515], [12.877, 9.356, 6.968], [4.118, 14.366, 12.67], [14.899, 1.103, 3.982], [13.699, 12.003, 14.607], [8.662, 6.202, 3.87]]}}, "structure_relaxed_by_dft": {"cubic_cell_side_angstrom": 15.3, "positions_angstrom": {"Sb": [[10.755, 12.789, 8.077], [2.844, 8.69, 11.002], [3.768, 13.057, 9.593], [8.99, 13.614, 2.303], [7.744, 3.326, 6.34], [6.435, 3.782, 14.356], [10.687, 0.049, 11.157], [0.245, 8.569, 1.377], [14.403, 6.441, 15.034], [13.571, 12.436, 3.775], [10.282, 5.305, 15.18], [1.99, 10.964, 12.641], [3.597, 4.73, 6.614], [0.472, 11.334, 6.901], [4.258, 9.747, 7.058], [0.431, 1.026, 15.14], [10.393, 7.337, 1.901], [9.715, 11.945, 5.551], [11.125, 9.245, 9.587], [7.796, 7.607, 0.338], [10.362, 0.3, 7.584], [5.641, 7.428, 4.098], [5.498, 5.961, 0.855], [10.709, 11.359, 12.956], [1.51, 14.019, 13.673], [15.176, 14.341, 2.166], [10.585, 1.478, 0.293], [8.805, 13.349, 12.001], [4.749, 7.841, 13.038], [12.961, 7.331, 10.931], [12.801, 10.723, 1.6], [5.512, 13.368, 15.152], [12.486, 0.518, 5.607], [11.316, 7.142, 5.797], [2.886, 5.99, 14.169], [11.743, 9.956, 4.921], [0.196, 4.085, 9.578], [5.253, 2.406, 7.466], [2.459, 2.622, 3.289], [1.393, 0.327, 6.997], [3.094, 0.886, 1.044], [3.818, 3.458, 13.177], [8.23, 12.252, 9.379], [5.054, 4.062, 10.638], [11.209, 4.55, 8.705], [2.196, 6.825, 2.701], [14.564, 10.158, 13.189], [5.77, 9.645, 0.737], [12.999, 2.791, 12.485], [14.284, 4.371, 3.721], [6.417, 1.981, 1.349], [0.36, 15.049, 11.193], [7.86, 9.262, 3.854], [6.4, 14.019, 6.06]], "Te": [[0.807, 3.131, 6.939], [8.647, 3.197, 8.968], [2.609, 13.657, 2.261], [5.042, 10.123, 9.866], [9.316, 2.249, 12.376], [0.977, 4.181, 1.43], [13.146, 6.902, 2.946], [3.453, 12.681, 6.769], [0.744, 6.31, 5.061], [0.608, 10.893, 4.067], [9.253, 9.235, 11.795], [6.722, 14.667, 8.841], [0.578, 6.595, 12.521], [8.954, 3.136, 1.999], [10.957, 5.43, 11.412], [2.673, 0.661, 9.713], [7.992, 14.828, 15.104], [6.731, 1.273, 12.067], [1.664, 8.877, 7.708], [1.01, 12.308, 10.038], [6.596, 11.177, 13.782], [12.664, 15.284, 13.203], [4.687, 0.837, 5.163], [11.587, 15.068, 2.325], [11.978, 7.647, 14.206], [3.018, 5.656, 9.26], [5.702, 6.93, 6.901], [14.088, 6.33, 8.467], [13.104, 2.275, 9.646], [5.385, 4.112, 3.048], [9.645, 7.16, 8.138], [3.508, 9.235, 3.87], [7.778, 10.162, 6.568], [8.583, 0.653, 5.375], [12.542, 3.563, 0.518], [0.581, 2.584, 12.627], [6.556, 6.271, 11.466], [6.415, 11.627, 2.755], [10.021, 11.154, 1.402], [2.498, 9.626, 15.227], [12.964, 11.473, 11.149], [14.185, 14.485, 7.643], [11.991, 3.314, 5.62], [13.334, 9.696, 7.216], [4.228, 14.646, 12.909], [0.07, 1.112, 4.112], [14.08, 12.333, 14.954], [9.101, 6.279, 4.248]]}}, "run_times": ["melt and quench on a learned NEP in LAMMPS, and an anneal on PET-MAD-S 1.6, 6 runs (98 to 102 atoms): 851 to 1,510 s each on 4 vCPUs (AMD EPYC, Intel Xeon).", "r²SCAN+rVV10 relaxation in VASP, 5 runs (98 to 102 atoms): 993 to 1,884 s each on 16 vCPUs (AMD EPYC, Intel Xeon).", "r²SCAN response to a field in VASP, with no result, 3 runs: 64 to 14,322 s each on 16 vCPUs (AMD EPYC).", "r²SCAN+rVV10 elastic constants in VASP, 5 runs (98 to 102 atoms): 784 to 2,168 s each on 16 vCPUs (AMD EPYC).", "HSE06 levels in VASP, 4 runs (98 to 102 atoms): 139 to 231 s each on 16 vCPUs (AMD EPYC).", "r²SCAN optical spectrum in VASP, 4 runs (98 to 102 atoms): 419 to 632 s each on 16 vCPUs (AMD EPYC, Intel Xeon).", "r²SCAN response to a field in VASP (102 atoms): 4,395 s on 16 vCPUs (AMD EPYC).", "r²SCAN+rVV10 force constants in VASP (102 atoms): 818 s on 16 vCPUs (AMD EPYC)."]}